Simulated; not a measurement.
{"formula": "FeCu", "space_group": "Cmme", "property": "magnetic ground state among collinear orders", "method": {"name": "r²SCAN", "program": "dft", "known_error": "On metals of V to Ni other than oxides and halides in our tests, it told rightly whether a magnet has a net moment or is an antiferromagnet in 82 of 96, made strong magnets' net moments 14% too large on average, and gave moments to 13 of 22 that have no magnetic order. Its competing phases and elements may have used any of our builds. Put on one zero, their energies agreed within 0.13 meV per atom in nine of ten, but about one magnetic run in fifty ended in another state."}, "notes": ["The moments are spins alone, and a site's is that within a sphere whose radius is about 0.4 of its atom's shortest bond.", "r²SCAN puts the magnetic metals Cr, Fe and Co too low in energy beside many of their compounds, so one that has been made can seem unstable, most of all where that element is among its competing phases.", "Plain r²SCAN's moments in the antiferromagnetic metals that we tested were about right where the measured ones are large, but 1 to 2 μB too high where those are about 2 μB or less. Plain r²SCAN also gives moments, small or large, to many metals that have no magnetic order."], "caution": "Some of these results are doubtful; see the notes after them.", "structure": {"cell": {"a": 3.242, "b": 3.749, "c": 7.723}, "sites": [["Fe", "4g", 0, 0.25, 0.1257], ["Cu", "4g", 0, 0.25, 0.6225]], "relaxed_in": "r²SCAN", "starting_structure": "a calculated one from the Alexandria database"}, "values": {"magnetic_order": "antiferromagnetic", "kind_of_order_is_decided_in_this_method": true, "net_moment_μB_per_formula_unit": 0.0, "site_moments_μB": {"Fe": [2.89, -2.89], "Cu": [0.05, -0.05]}, "list_of_orders": [{"order": "the ground state's order (spins opposed in none of the Fe–Fe pairs at 2.47 Å, none at 2.51 Å and half at 6.04 Å)", "energy_meV_per_magnetic_atom": -1.9}, {"order": "parallel spins", "energy_meV_per_magnetic_atom": 0}, {"order": "spins opposed in half of the Fe–Fe pairs at 2.47 Å, none at 2.51 Å and 1/4 at 6.04 Å", "energy_meV_per_magnetic_atom": 191}, {"order": "spins opposed in none of the Fe–Fe pairs at 2.47 Å, all at 2.51 Å and half at 6.04 Å", "energy_meV_per_magnetic_atom": 243}, {"order": "spins opposed in all of the Fe–Fe pairs at 2.47 Å, none at 2.51 Å and all at 6.04 Å", "energy_meV_per_magnetic_atom": 413}]}, "measured": ["Measured on FeCu (alloy, Fm-3m): saturation moment per atom 1.162 μB (0 K, saturation magnetization)."], "ground_state": {"method": "r²SCAN", "program": "dft", "energy_above_hull_meV_per_atom": 65}, "notes_on_the_results": {"notes": ["By their coarse meshes of k-points, the list's energies can be several meV off.", "Spins are parallel out to 5.95 Å, and opposed in all of the Fe–Fe pairs at 6.00 Å and in all at 6.08 Å. The spins form (001) layers 1.9 to 5.8 Å apart, two up and two down.", "This is the lowest state found from 18 collinear starts. The list's distances and energies, per Fe, are from rougher runs with fewer k-points, on the structure relaxed from parallel spins. With the two compared states relaxed and with the full k-points, this state lies 6.1 meV per Fe below parallel spins. The list leaves out further states, from +249 up."]}}